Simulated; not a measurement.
{"formula": "MnO2", "space_group": "Pbcn", "property": "electric field gradients and quadrupole couplings", "method": {"name": "r²SCAN+U (U = 1.7 eV on Mn)", "program": "dft", "known_error": "In our tests on 74 crystals, none a known magnet or with a U, 83 quadrupole couplings lay typically 10% from the measured ones, but small ones can be far off, and in four salts with nearly degenerate d orbitals Fe's Mössbauer splittings were mostly 1.6 to 3 times too large."}, "notes": ["The gradients are for atoms at rest. Vzz is the tensor's principal value of largest size. A coupling is the size of eQVzz/h, for the isotope's tabulated quadrupole moment Q (Stone, IAEA, INDC(NDS)-0833, 2021).", "The gradients are those of the magnetic state, whose order, uneven filling of the orbitals or slight distortion can give a site a gradient or an asymmetry that the structure's symmetry forbids. Where it makes a site's atoms differ, the largest is given. An NQR line leaves out the hyperfine field of that order, which would split it.", "The remaining notes are on the crystal's structure and ground state.", "In our tests on oxides, the gap in r²SCAN with a U missed measured ones by 0.5 eV on average, and was about as often too wide as too narrow.", "r²SCAN+U can choose the wrong magnetic order, or give one to a crystal that really has none."], "caution": "Some of these results are doubtful; see the notes after them.", "values": {"sites": {"Mn": {"Vzz_1e21_V_per_m2": 0.62, "asymmetry": 0.82, "Vzz_axis": "along b", "isotope": "55Mn", "quadrupole_coupling_size_MHz": 4.98, "highest_NQR_line_MHz": 1.36}, "O": {"Vzz_1e21_V_per_m2": -10.7, "asymmetry": 0.27, "isotope": "17O", "quadrupole_coupling_size_MHz": 6.6, "highest_NQR_line_MHz": 1.95}}}, "structure": {"cell": {"a": 4.285, "b": 5.309, "c": 4.81}, "sites": [["Mn", "4c", 0, 0.1419, 0.25], ["O", "8d", 0.2336, 0.114, 0.5791]], "relaxed_in": "r²SCAN+U (U = 1.7 eV on Mn)", "starting_structure": "a calculated one from the Open Quantum Materials Database"}, "ground_state": {"method": "r²SCAN+U", "program": "dft", "energy_above_hull_meV_per_atom": 18, "magnetic_order": "antiferromagnetic"}, "notes_on_the_results": {"notes": ["By Löwdin's projections, Mn's d orbitals hold 4.95 electrons, and dxy + dx²−y² − (dxz + dyz)/2 − dz² is 0.00, with z along the axis of Vzz. These counts move charge from anions to cations, so they compare only between sites with like neighbours, and to about 0.03 electron. A positive imbalance makes Vzz more positive, but uneven p orbitals, which aren't counted, often outweigh it.", "Where the asymmetry is near 1, Vzz's sign and axis say little.", "The remaining notes are on the crystal's structure and ground state.", "The crystal lies 18 meV per atom above another structure of this formula, a measured one (COD 1514234) in space group P4_2/mnm."]}, "run_times": {"this_property": ["r²SCAN+U single point with electric field gradients (12 atoms, 360 k-points, spin-polarised): 26 s on 16 vCPUs (Intel Xeon).", "r²SCAN+U single point (12 atoms, 360 k-points, spin-polarised): 34 s on 16 vCPUs (Intel Xeon).", "Together these used 16 vCPU-minutes."]}}